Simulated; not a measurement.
{"formula": "Co3Ni4Rh", "space_group": "C2/m", "property": "relaxed structure and formation energy", "method": {"name": "r²SCAN", "program": "dft", "known_error": "On magnetic metals in our tests, it missed measured formation enthalpies by 0.08 eV per atom and volumes by 2% on average. Its competing phases and elements may have used any of our builds. Put on one zero, their energies agreed within 0.13 meV per atom in nine of ten, but about one magnetic run in fifty ended in another state."}, "notes": ["A learned potential took the relaxation's first steps, and DFT finished it. No distortion of lower symmetry was looked for, except any that an order of spins or orbitals brings, so the crystal may be unstable against one.", "The hull is built from a list of measured and predicted phases of these elements, in the same method. Most of those were relaxed by a learned potential and then loosely by DFT, which in a few left the potential's cell as it was.", "In our tests the cohesive energies of 22 transition metals missed by 0.4 eV per atom on average, and a compound carries its elements' errors in proportion.", "The states at the Fermi level are averaged over about 0.1 eV.", "A label such as Co1 counts that element's sites, in the structure's order.", "The formation energy is relative to ferromagnetic fcc Co (lower in r²SCAN than its usual form), ferromagnetic fcc Ni and fcc Rh.", "Our list of phases has no other structure of this formula, so none was compared.", "r²SCAN puts the magnetic metals Cr, Fe and Co too low in energy beside many of their compounds, so one that has been made can seem unstable, most of all where that element is among its competing phases. In our tests, the formation energies of CoSb, Co₂P, Zr₂Co, HfCo₂, FeGe, FeSi and Cr₃Si lay about 0.1 to 0.2 eV per atom above measured ones, but those of Pt's alloys with Cr or Fe (CrPt₃, FePt, FePt₃ and Fe₃Pt) lay about as far below.", "The calculation leaves out spin–orbit coupling, which is strong on Rh, and can change or remove the moments, and with them the order and any gap.", "r²SCAN can give a metal moments that are too large, or that the real one lacks, and can choose the wrong order."], "values": {"formation_energy_eV_per_atom": 0.033, "energy_above_hull_meV_per_atom": 52, "cohesive_energy_eV_per_atom": 4.75, "band_gap_eV": 0.0, "states_at_fermi_level_per_eV_per_atom": 0.95, "unenhanced_sommerfeld_coefficient_mJ_per_K2_per_mol_of_atoms": 2.25, "density_g_per_cm3": 9.6, "volume_Å3_per_atom": 11.12, "magnetic_order": "ferromagnetic", "kind_of_order_is_decided_in_this_method": true, "net_moment_μB_per_formula_unit": 9.47, "dimensions_of_bonding": 3, "is_polar": false, "nearest_neighbours_Å": {"Co–Ni": 2.46, "Ni–Ni": 2.48, "Co–Rh": 2.5}, "neighbours": {"Co1": "4 Rh at 2.50 Å, 2 Co at 2.52 Å and 6 Ni (4 at 2.53 and 2 at 2.56 Å) [cuboctahedron]", "Co2": "6 Ni (3 at 2.46 and 3 at 2.48 Å) and 6 Co (2 at 2.49, 2 at 2.50 and 2 at 2.52 Å) [cuboctahedron]", "Ni1": "4 Co (3 at 2.46 and 1 at 2.56 Å), 6 Ni (2 at 2.48 and 4 at 2.52 Å) and 2 Rh at 2.55 Å [anticuboctahedron]", "Ni2": "6 Ni (2 at 2.48 and 4 at 2.52 Å), 5 Co (3 at 2.48 and 2 at 2.53 Å) and 1 Rh at 2.55 Å [anticuboctahedron]", "Rh": "4 Co at 2.50 Å, 2 Rh at 2.52 Å and 6 Ni at 2.55 Å [cuboctahedron]"}, "lowest_mixture_of_other_formulas": [{"formula": "CoNi", "space_group": "Pmma", "share_of_atoms": 0.381, "formation_energy_eV_per_atom": -0.024, "structure_is_from": "our own calculations"}, {"formula": "CoNi8", "space_group": "I4/mmm", "share_of_atoms": 0.348, "formation_energy_eV_per_atom": -0.007, "structure_is_from": "Alexandria"}, {"formula": "Co7Rh6", "space_group": "R-3m", "share_of_atoms": 0.271, "formation_energy_eV_per_atom": -0.029, "structure_is_from": "our own calculations"}], "energy_above_that_mixture_meV_per_atom": 52}, "structure": {"cell": {"a": 16.921, "b": 2.519, "c": 4.313, "beta": 104.48}, "sites": [["Co", "2a", 0, 0, 0], ["Co", "4i", 0.2501, 0, 0.2492], ["Ni", "4i", 0.1285, 0, 0.4631], ["Ni", "4i", 0.3729, 0, 0.0324], ["Rh", "2d", 0, 0.5, 0.5]], "relaxed_in": "r²SCAN", "before_relaxation": {"source": "a calculated one from the Alexandria database", "space_group": "C2/m", "cell": {"a": 17.043, "b": 2.549, "c": 4.36, "beta": 104.71}, "sites": [["Co", "2a", 0, 0, 0], ["Co", "4i", 0.25, 0, 0.2487], ["Ni", "4i", 0.1287, 0, 0.4632], ["Ni", "4i", 0.3727, 0, 0.0322], ["Rh", "2d", 0, 0.5, 0.5]]}}, "run_times": {"relaxation_and_ground_state": ["The learned potential PET-OMat, first guess at the structure, which DFT may not use (8 atoms): 10 s on 4 vCPUs (AMD EPYC).", "r²SCAN single point, 2 runs (8 atoms): 12 s (96 k-points, spin-polarised) and 15 s (512 k-points, light settings) on 4 vCPUs (AMD EPYC).", "r²SCAN single point, 44 runs (spin-polarised): from 9 s (8 atoms, 512 k-points, light settings) to 34 s (16 atoms, 256 k-points, light settings) on 16 vCPUs (AMD EPYC), summing to 14 min.", "r²SCAN relaxation, 4 runs (spin-polarised): from 17 s (8 atoms, 405 k-points, 5 steps) to 66 s (16 atoms, 252 k-points, 6 steps) on 16 vCPUs (AMD EPYC), summing to 2.3 min.", "r²SCAN single point with band energies, 2 runs (8 atoms, 960 k-points, bands at 348 k-points, spin-polarised): 20 to 24 s each on 16 vCPUs (AMD EPYC).", "Together these used 4.5 vCPU-hours."]}}